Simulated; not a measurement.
{"formula": "Na4Np3TiS8", "space_group": "R-3m", "property": "orbital make-up of the electronic states", "method": {"name": "r²SCAN, with Löwdin's projections of the states", "program": "our DFT code", "known_error": "In our tests on 61 crystals, our DFT code and VASP agreed within 0.05 eV on a centre and 1 point on a share nine times in ten, but another choice of orbitals often changes a share by 10 to 60% of itself, and typically moves a centre by 0.1 eV, or by 0.3 for an early metal's d and 0.7 for a metal's p."}, "notes": ["Our DFT code projects the states on free atoms' orbitals, made orthogonal by Löwdin's method, and our own script averages over energy, so counts and shares are approximate.", "A shell's centre is the mean energy of the middle 80% of its filled states, over all its element's atoms, and its marks are the means around their 10% and 90% points. Its count includes its share of the bonds, so a formally empty shell has one too.", "Energies are from the Fermi level, and states are counted down to −12 eV, or −17 for Np 6d, Ti 3d and S 3p. A shell may have gaps between its marks, so its centre is a mean and needn't be a level. Weight in a distant band can pull a mark far out, and the centre too.", "In reality the 5f states of Np are much changed by spin–orbit coupling and by correlation, which are left out, so their figures are only a rough guide.", "Densities of states are of both spins, and are converged to about 5%, except beside narrow peaks and in dips. Those at the Fermi level are averaged over about 0.1 eV, so beside a steep edge they take in its tail.", "The rest of the states lies in shells that aren't named, such as most elements' outer s, or in no orbital, as between the atoms. Most metals' empty p shells aren't projected on, so their neighbours' counts and shares take in part of that weight.", "The d shell of Np is wide enough to take in part of the neighbours' states, so its weight in the filled states and at the Fermi level can be too high.", "The remaining notes are on the crystal's structure and ground state.", "A partly filled 5f shell has several states in r²SCAN, and a calculation can end in one that is up to 0.1 eV per atom above the lowest, with another gap and another ranking of the magnetic orders.", "The ground state's moments on neptunium are the spins alone, without the orbital moments that spin–orbit coupling brings. The real moments on neptunium, and their order, may be quite different, or they may vanish.", "r²SCAN puts the filled 5f levels of neptunium too high and the empty ones too low, which can close a gap, and then makes its magnetic order unreliable.", "r²SCAN can give a metal moments that are too large, or that the real one lacks, and can choose the wrong order."], "caution": "The crystal's structure or ground state is in some doubt; see the notes after the results.", "values": {"filled_shells": {"Np 6d": {"electrons_per_atom": 2.0, "centre_eV": null, "lower_mark_eV": null, "upper_mark_eV": -2.6}, "Np 5f": {"electrons_per_atom": 4.2, "centre_eV": -0.77, "lower_mark_eV": -2.4, "upper_mark_eV": -0.3}, "Ti 3d": {"electrons_per_atom": 2.6, "centre_eV": -2.41, "lower_mark_eV": -5.8, "upper_mark_eV": -0.3}, "S 3p": {"electrons_per_atom": 4.8, "centre_eV": -3.5, "lower_mark_eV": -4.7, "upper_mark_eV": -2.5}}, "states_at_the_fermi_level_per_eV_per_atom": 0.054, "mean_states_per_eV_per_atom_in_ranges_from_the_fermi_level": {"−1.5 to 0 eV": 0.54, "−0.3 to 0 eV": 0.22, "0 to 0.3 eV": 0.16, "0 to 1.5 eV": 0.49}, "shares_at_the_fermi_level_percent": {"Np 5f": 44, "Ti 3d": 34, "S 3p": 13, "Np 6d": 6, "the rest": 3}, "states_at_the_fermi_level_per_eV_per_atom_of_its_element": {"Np 6d": 0.018, "Np 5f": 0.13, "Ti 3d": 0.29, "S 3p": 0.014}}, "structure": {"cell": {"a": 7.958, "c": 19.866}, "sites": [["Na", "3a", 0, 0, 0], ["Na", "9e", 0.5, 0, 0], ["Np", "9d", 0.5, 0, 0.5], ["Ti", "3b", 0, 0, 0.5], ["S", "6c", 0, 0, 0.2456], ["S", "18h", 0.1566, 0.8434, 0.5747]], "relaxed_in": "r²SCAN", "starting_structure": "a calculated one from the Alexandria database"}, "ground_state": {"method": "r²SCAN", "program": "our DFT code", "energy_above_hull_meV_per_atom": 30, "magnetic_order": "ferromagnetic", "kind_of_order_is_decided_in_this_method": false}, "notes_on_the_results": {"notes": ["Part of Np 6d lies far down, among the s bands, which pull its lower mark down to −13.2 eV, and can pull its centre too, which comes out at −5.23 eV, so neither is given as a value.", "Within 1.5 eV of the Fermi level the density of states, per eV and atom and averaged over about 0.1 eV, is highest (1.51) at −0.75 eV. It stays above half of that from −0.93 to −0.33 eV. Unaveraged, it is under 0.002, as in a gap or a very light band, from about −2.17 to −0.92 eV.", "The remaining notes are on the crystal's structure and ground state.", "The magnetic order is undecided, since an order that lay near or below parallel spins in rougher runs has no final run on this structure.", "A distortion to a lower symmetry strains the crystal by up to 0.3% and shifts atoms by up to 0.05 Å, which is averaged out in the structure that is given.", "The ground state's bands, in r²SCAN, touch or overlap only slightly, and that functional can close a real gap.", "Spin–orbit coupling takes the ground state's density of states at the Fermi level from 0.05 to 0.18 per eV per atom."]}, "run_times": {"this_property": ["Our DFT code, r²SCAN single point with density of states (16 atoms, 6×6×6 k-mesh, 10×10×10 k-mesh for the density of states, spin-polarised): 17 min on 16 vCPUs (Intel Xeon)."]}}